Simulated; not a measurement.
{"formula": "CoTiO3", "space_group": "R-3", "property": "a first look at the phonon spectrum and its stability", "method": {"name": "harmonic phonons in a learned potential, starting from the crystal as relaxed in r²SCAN+U (U = 2.3 eV on Co and 1.4 eV on Ti)", "program": "the learned potential PET-OMat", "settings": {"potential": "PET-OMat"}, "run_in": "PET-OMat", "by_quantity": ["standard entropy: PET-OMat, harmonic, on a structure that the potential relaxed and DFT didn't, at 298 K", "heat capacity: PET-OMat, harmonic, at constant volume, on a structure that the potential relaxed and DFT didn't, at 298 K", "highest phonon at Γ without LO–TO splitting: PET-OMat, harmonic, on a structure that the potential relaxed and DFT didn't"], "in_general": "The potential, and not DFT, relaxes the crystal. Force constants come from moving each atom in a supercell. A potential has no electric fields or spins, so the LO–TO splitting is missing. In PET-MAD, 14 of 217 non-magnetic crystals known at room temperature have imaginary modes, and nine in ten of the stable ones' entropies lie within 8% of measured ones (CRC Handbook; Robie and Hemingway, 1995). The potential gives the forces, and no DFT is run. Our own scripts relax the crystal, and find the force constants and frequencies at the calculated wavevectors. phonopy interpolates, and the scripts sum over its modes."}, "notes": ["Dispersion: every mode's frequency in cm⁻¹ along three lines from Γ, in the reciprocal axes of the conventional cell, up to the wave that doubles the primitive cell. A point with * is interpolated."], "structure": {"cell": {"a": 5.08, "c": 13.897}, "sites": [["Co", "6c", 0, 0, 0.1432], ["Ti", "6c", 0, 0, 0.3546], ["O", "18f", 0.0183, 0.3719, 0.9208]], "relaxed_in": "r²SCAN+U (U = 2.3 eV on Co and 1.4 eV on Ti)", "starting_structure": "a measured one from the Crystallography Open Database"}, "values": {"has_no_imaginary_phonon_by_a_learned_potential": true, "lowest_optical_phonon_at_Γ_(negative_if_imaginary)_by_a_learned_potential_in_cm⁻¹": 158, "highest_phonon_at_Γ_without_the_LO_shift_by_a_learned_potential_in_cm⁻¹": 668, "lowest_phonon_among_the_waves_that_double_the_cell_(negative_if_imaginary)_by_a_learned_potential_in_cm⁻¹": 108, "most_imaginary_phonon_(negative_or_0_if_there_is_none)_by_a_learned_potential_in_cm⁻¹": 0, "top_of_the_phonon_spectrum_by_a_learned_potential_in_cm⁻¹": 727, "mean_phonon_frequency_by_a_learned_potential_in_cm⁻¹": 343, "ratio_of_the_lowest_phonon_gap's_upper_edge_to_its_lower_(1_if_there_is_no_gap)_by_a_learned_potential": 1, "zero-point_energy_by_a_learned_potential_in_meV_per_atom": 63.7, "vibrational_entropy_at_298_K_by_a_learned_potential_in_J/(K·mol_of_atoms)": 18.8, "harmonic_heat_capacity_at_298_K_by_a_learned_potential_in_J/(K·mol_of_atoms)": 19.6}, "notes_on_the_results": {"notes": ["Harmonic phonons in the learned potential PET-OMat, which learned PBE, from moving each atom in a supercell at least 10 Å across. The potential itself relaxed the crystal, to 10.54 Å³ per atom, and every value here is for that structure, which DFT didn't relax. The potential has no electric fields, so a polar insulator's LO–TO splitting is missing, and the top of its spectrum may be too low. PET-OMat learned the oxides and fluorides of Co with a Hubbard U. PET-OMat takes no spins as input, and learned mostly from parallel ones.", "Stability: no mode is imaginary at the wavevectors that were calculated, and the interpolation finds none between them, though it can miss a weak instability to a uniform strain.", "At Γ the optical modes are at 158, 196 (×2), 208 (×2), 219, 222, 254 (×2), 258 (×2), 306 (×2), 348, 349, 389 (×2), 437 (×2), 441, 461, 489 (×2), 585 (×2), 653 and 668 cm⁻¹. The whole spectrum's top is 727 cm⁻¹.", "On the zone's boundary, where a wave doubles the cell, the lowest mode at each point is 108 cm⁻¹ at q = (0, 1/2, 1), 110 cm⁻¹ at q = (1/2, 0, 1/2) and 114 cm⁻¹ at q = (0, 0, 3/2). The softest has 51% of its kinetic energy on Ti, 33% on Co and 15% on O. Ti moves furthest. Here q is in the reciprocal axes of the conventional cell.", "The spectrum has no gap wider than 6 cm⁻¹.", "The mean frequency is 343 cm⁻¹. By element it is 183 for Co, 301 for Ti and 410 for O. At 298 K the root-mean-square displacement along one axis, averaged over all directions, is 0.075 Å for Co, 0.067 Å for Ti and 0.077 Å for O.", "The zero-point energy is 63.7 meV per atom, and the vibrational free energy, with it, is 39 meV per atom at 298 K, −46 at 600 K and −214 at 1000 K. At 298 K the entropy is 18.8 and the heat capacity at constant volume 19.6 J/(K·mol of atoms), which is 78% of 3R. These leave out anharmonicity, thermal expansion and any part of the electrons or spins.", "Along (ζ, 0, 0), ζ = 0: 0 (×3), 158, 196 (×2), 208 (×2), 219, 222, 254 (×2), 258 (×2), 306 (×2), 348, 349, 389 (×2), 437 (×2), 441, 461, 489 (×2), 585 (×2), 653, 668; ζ = 3/4*: 95, 120, 140, 153, 157, 179, 184, 201, 228, 239, 249, 269, 275, 296, 308, 317, 332, 345, 377, 388, 417, 426, 456, 501, 526, 543, 586, 596, 653, 724; ζ = 3/2: 108, 132, 135, 150, 158, 170, 184, 198, 221, 240, 252, 268, 287, 302, 308, 316, 342, 343, 366, 385, 418, 425, 449, 473, 553, 571, 575, 635, 675, 694.", "Along (ζ, ζ, 0), ζ = 0: as above; ζ = 1/3*: 117, 134, 134, 154, 160, 175, 183, 203, 227, 249, 267, 277, 288, 290, 308, 316, 336, 342, 374, 377, 413, 424, 431, 446, 535, 559, 619, 646, 688, 697; ζ = 1/2: 108, 132, 135, 150, 158, 170, 184, 198, 221, 240, 252, 268, 287, 302, 308, 316, 342, 343, 366, 385, 418, 425, 449, 473, 553, 571, 575, 635, 675, 694.", "Along (0, 0, ζ), ζ = 0: as above; ζ = 3/4*: 69 (×2), 110, 160, 162 (×2), 207 (×2), 215, 252, 252 (×2), 277 (×2), 315 (×2), 338, 348, 376 (×2), 440 (×2), 450, 506 (×2), 512, 573 (×2), 645, 704; ζ = 3/2: 114 (×2), 126 (×2), 150, 195, 203 (×2), 219, 222, 273 (×2), 276 (×2), 327 (×2), 331, 355 (×2), 355, 442 (×2), 460, 538 (×2), 546 (×2), 559, 658, 723."]}, "run_times": {"this_calculation": ["The learned potential PET-OMat, relaxation, and finite-displacement phonons in a supercell (80 atoms, 60 displacements): 17 s on 4 vCPUs (AMD EPYC).", "phonopy, phonon spectrum and thermal properties from given force constants (10 atoms): 2 s on 4 vCPUs (AMD EPYC).", "phonopy, phonon dispersion from given force constants (10 atoms): 2 s on 4 vCPUs (AMD EPYC).", "Together these used 84 vCPU-seconds."]}}